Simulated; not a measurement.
{"formula": "CsCuZnS2", "space_group": "Cmme", "property": "electric field gradients and quadrupole couplings", "method": {"name": "r²SCAN+rVV10", "program": "dft", "known_error": "In our tests on 74 crystals, 83 quadrupole couplings of various elements lay typically 10% from the measured ones, and within 25% four times in five, though small ones can be far off."}, "notes": ["The gradients are for atoms at rest. Vzz is the tensor's principal value of largest size. A coupling is the size of eQVzz/h, for the isotope's tabulated quadrupole moment Q (Stone, IAEA, INDC(NDS)-0833, 2021).", "The remaining notes are on the crystal's structure and ground state.", "r²SCAN+rVV10 puts Cu's and Ag's filled d levels too high, so such a compound's gap is typically 0.6 to 1.1 eV too narrow, and can close."], "structure": {"cell": {"a": 5.965, "b": 13.583, "c": 5.93}, "sites": [["Cs", "4g", 0, 0.25, 0.2352], ["Cu", "4c", 0, 0, 0], ["Zn", "4b", 0.25, 0, 0.5], ["S", "8m", 0, 0.0977, 0.7155]], "relaxed_in": "r²SCAN+rVV10", "starting_structure": "a calculated one from the Alexandria database"}, "values": {"sites": {"Cs": {"Vzz_1e21_V_per_m2": -2.07, "asymmetry": 0.26, "isotope": "133Cs", "quadrupole_coupling_size_MHz": 0.171, "highest_NQR_line_MHz": 0.036}, "Cu": {"Vzz_1e21_V_per_m2": -11.3, "asymmetry": 0.29, "Vzz_axis": "towards a neighbouring S", "isotope": "63Cu", "quadrupole_coupling_size_MHz": 59.9, "highest_NQR_line_MHz": 30.4}, "Zn": {"Vzz_1e21_V_per_m2": 1.13, "asymmetry": 0.65, "isotope": "67Zn", "quadrupole_coupling_size_MHz": 3.34, "highest_NQR_line_MHz": 0.937}, "S": {"Vzz_1e21_V_per_m2": 2.01, "asymmetry": 0.61, "isotope": "33S", "quadrupole_coupling_size_MHz": 3.37, "highest_NQR_line_MHz": 1.79}}}, "ground_state": {"method": "r²SCAN+rVV10", "program": "dft", "energy_above_hull_meV_per_atom": 6, "magnetic_order": "none"}, "notes_on_the_results": {"notes": ["By Löwdin's projections, Cu's d orbitals hold 9.78 electrons, and dxy + dx²−y² − (dxz + dyz)/2 − dz² is +0.16, with z along the axis of Vzz. These counts move charge from anions to cations, so they compare only between sites with like neighbours, and to about 0.03 electron. A positive imbalance makes Vzz more positive, but uneven p orbitals, which aren't counted, often outweigh it."]}, "run_times": {"this_property": ["r²SCAN+rVV10 single point with electric field gradients (10 atoms, 160 k-points): 32 s on 4 vCPUs (Intel Xeon).", "r²SCAN+rVV10 single point (10 atoms, 160 k-points): 48 s on 4 vCPUs (Intel Xeon).", "Together these used 5.3 vCPU-minutes."]}}